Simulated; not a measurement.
{"formula": "ScFe6Ga6", "space_group": "Immm", "property": "surface energy and work function", "of": {"face": "(0 1 0)", "terminations": ["ScGa4, with Ga at 1.45 Å beneath it as cut", "Ga, with 6 Fe at 0.66 Å beneath it as cut"]}, "method": {"name": "r²SCAN on a slab", "program": "dft", "known_error": "In our r²SCAN tests on four faces of Fe and Ni, work functions were 0.25 to 1.0 eV too low, and Fe's mean surface energy matched measurement; other magnets' are untested."}, "notes": ["The slab was started in the crystal's magnetic order, and no other was tried at the face.", "The surface stress is rough: in our test on one face of a metal, it went from 0.8 to 1.9 N/m with the mesh and the thickness.", "The moments are sizes, for each element's outermost atoms, however deep those lie. Each is within a sphere whose radius is about 0.4 of its atom's shortest bond, so a change in that bond at the face changes the value by that alone.", "The cut breaks 28.2 Fe–Ga (2.53 to 2.57 Å), 16.4 Ga–Ga (2.91 to 3.18 Å), 14.1 Sc–Fe (3.23 to 3.25 Å) and 2.3 Sc–Ga (2.77 Å) bonds per nm², for the two new faces together.", "The slab's two sides differ, so its energy and stress are their means, and any pair of numbers is in the order of the terminations.", "The slab is bare and stoichiometric. A learned potential (PET-OMat) chose its cut and starting positions, from which r²SCAN relaxed it, with its middle held. A reconstruction may have been missed, and no other thickness was tried.", "The remaining notes are on the crystal's structure and ground state.", "r²SCAN can give a metal moments that are too large, or that the real one lacks, and can choose the wrong order."], "structure": {"cell": {"a": 4.974, "b": 8.453, "c": 8.561}, "sites": [["Sc", "2a", 0, 0, 0], ["Fe", "4h", 0, 0.2571, 0.5], ["Fe", "8k", 0.25, 0.25, 0.25], ["Ga", "4g", 0, 0.3278, 0], ["Ga", "4i", 0, 0, 0.3416], ["Ga", "4j", 0.5, 0, 0.1791]], "relaxed_in": "r²SCAN", "starting_structure": "a measured one from the Crystallography Open Database", "slab": {"atoms": 39, "thickness_A": 12.7, "surface_cell": {"a": 4.97, "b": 8.56, "gamma": 90.0}}}, "values": {"mean_surface_energy_J_per_m2": 1.66, "work_function_eV": [4.61, 4.72], "mean_tensile_surface_stress_averaged_over_directions_N_per_m": 2.0, "outer_atoms_move_out_from_slab_middle_A": [{"Sc": -0.08, "Ga": 0.03}, {"Ga": 0.11}], "moment_within_spheres_of_topmost_atoms_μB": [{"Fe": 2.35}, {"Fe": 2.75}], "their_moment_within_spheres_in_the_crystal_μB": [{"Fe": 2.41}, {"Fe": 2.41}]}, "ground_state": {"method": "r²SCAN", "program": "dft", "energy_above_hull_meV_per_atom": 0, "magnetic_order": "ferromagnetic"}, "run_times": {"this_property": ["The learned potential PET-OMat, first guess at the structure, which DFT may not use (13 atoms): 7 s on 4 vCPUs (Intel Xeon).", "The learned potential PET-OMat, screening and relaxations of candidate slabs, 3 runs (at most 96 atoms): from 84 s (1 face) to 1.9 min (12 faces) on 16 vCPUs, summing to 4.7 min.", "r²SCAN relaxation in a fixed cell (39 atoms, 40 k-points, spin-polarised, cell with vacuum, 5 steps): 92 s on 16 vCPUs (AMD EPYC).", "r²SCAN single point, 3 runs (spin-polarised): from 88 s (13 atoms, 1,232 k-points) to 3.0 min (26 atoms, 605 k-points) on 16 vCPUs, summing to 6.8 min.", "r²SCAN single point (13 atoms, 1,296 k-points, spin-polarised): 5 s on one H100 GPU.", "r²SCAN relaxation in a fixed cell, 3 runs (spin-polarised, cell with vacuum): from 85 s (26 atoms, 64 k-points, 4 steps) to 2.6 min (52 atoms, 24 k-points, 5 steps) on 16 vCPUs (AMD EPYC), summing to 5.8 min.", "r²SCAN single point, 4 runs (spin-polarised): from 53 s (13 atoms, 11×11×11 k-mesh) to 3.4 min (52 atoms, 55 k-points, cell with vacuum) on 16 vCPUs (AMD EPYC), summing to 9.2 min.", "Together these used 7.5 vCPU-hours and 5 s of an H100.", "These runs were for 4 cuts of its faces together."]}}